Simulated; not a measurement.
{"formula": "YbCuGe", "space_group": "P6_3/mmc", "property": "relaxed structure and formation energy", "method": {"name": "r²SCAN", "program": "our DFT code", "known_error": "On alloys and other crystals with few anions or none in our tests, it missed measured formation enthalpies by 0.05 eV per atom and volumes by 1.5% on average. Its competing phases and elements may have used any of our builds. Put on one zero, their energies agreed within 0.13 meV per atom in nine of ten, but about one magnetic run in fifty ended in another state."}, "notes": ["The values with spin–orbit coupling rest on a further run, with no atom moved and the spins started along c. All the others leave it out. In our tests on six compounds, our DFT code and VASP differed by 0.01 eV per atom on average in the coupling's effect on the formation energy.", "The hull is built from a list of measured and predicted phases of these elements, in the same method. Most of those were relaxed by a learned potential and then loosely by DFT, which in a few left the potential's cell as it was.", "In our tests the cohesive energies of 22 transition metals missed by 0.4 eV per atom on average, and a compound carries its elements' errors in proportion.", "The states at the Fermi level are averaged over about 0.1 eV.", "The formation energy is relative to fcc Yb, fcc Cu and diamond Ge.", "A real form can lie above another if it is made at high pressure or temperature. DFT can also misrank two forms, as r²SCAN puts rutile above anatase, and hcp Co above bcc.", "r²SCAN binds trivalent Yb too weakly, by about 0.6 eV for each Yb atom beyond its usual error, and divalent YbCl₂ by 0.4, in our tests against measurement. It also puts Yb's filled 4f levels too high, which narrows the gap of a compound of divalent Yb or closes it."], "caution": "Some of these results are doubtful; see the notes after them.", "values": {"formation_energy_eV_per_atom": -0.61, "energy_above_hull_meV_per_atom": 16, "cohesive_energy_eV_per_atom": 3.88, "band_gap_eV": 0.0, "states_at_fermi_level_per_eV_per_atom": 1.58, "unenhanced_sommerfeld_coefficient_mJ_per_K2_per_mol_of_atoms": 3.72, "density_g_per_cm3": 8.95, "volume_Å3_per_atom": 19.11, "magnetic_order": "antiferromagnetic", "kind_of_order_is_decided_in_this_method": false, "net_moment_μB_per_formula_unit": 0.0, "formation_energy_with_spin_orbit_eV_per_atom": -0.633, "band_gap_with_spin_orbit_eV": 0.0, "states_at_fermi_level_with_spin_orbit_per_eV_per_atom": 2.43, "dimensions_of_bonding": 3, "is_polar": false, "nearest_neighbours_Å": {"Cu–Ge": 2.41, "Yb–Ge": 3.07}, "neighbours": {"Yb": "6 Ge at 3.07 Å and 6 Cu at 3.07 Å", "Cu": "3 Ge at 2.41 Å and 6 Yb at 3.07 Å", "Ge": "3 Cu at 2.41 Å and 6 Yb at 3.07 Å"}, "shortest_distances_of_other_pairs_Å": {"Yb–Yb": 3.81}, "lowest_mixture_of_other_formulas": [{"formula": "Yb3Cu4Ge4", "space_group": "Immm", "share_of_atoms": 0.589, "formation_energy_eV_per_atom": -0.553, "structure_is_from": "the Materials Project"}, {"formula": "Yb5Ge4", "space_group": "Pnma", "share_of_atoms": 0.268, "formation_energy_eV_per_atom": -0.854, "structure_is_from": "the Materials Project"}, {"formula": "YbCu5", "space_group": "P6/mmm", "share_of_atoms": 0.143, "formation_energy_eV_per_atom": -0.168, "structure_is_from": "the Materials Project"}], "energy_above_that_mixture_meV_per_atom": -31}, "measured": ["The calculation began from the structure of COD 1535248 (Monatshefte für Chemie 136, 655, 2005).", "Measured on YbCuGe (hexagonal): Sommerfeld coefficient 0.45 mJ/(K²·mol of atoms) (specific heat).", "Measured on YbCuGe (hexagonal): band gap 0 eV (a metal, no gap).", "Measured on YbCuGe (hexagonal): density 9.49 g/cm³ (298 K).", "Measured on YbCuGe (P63mc): volume 18.04 Å³/atom (diffraction)."], "structure": {"cell": {"a": 4.167, "c": 7.626}, "sites": [["Yb", "2a", 0, 0, 0], ["Cu", "2c", "1/3", "2/3", 0.25], ["Ge", "2d", "1/3", "2/3", 0.75]], "relaxed_in": "r²SCAN", "before_relaxation": {"source": "a measured one from the Crystallography Open Database", "space_group": "P6_3mc", "cell": {"a": 4.214, "c": 7.039}, "sites": [["Yb", "2a", 0, 0, 0], ["Cu", "2b", "1/3", "2/3", 0.2119], ["Ge", "2b", "1/3", "2/3", 0.7752]]}}, "notes_on_the_results": {"notes": ["DFT reaches this structure both by itself and after a learned potential has taken the relaxation's first steps. No distortion of lower symmetry was looked for, except any that an order of spins or orbitals brings, so the crystal may be unstable against one.", "Its volume ends 6% larger than in the measured structure from which it began, which is beyond the usual error.", "The crystal's relaxation began in space group P6_3mc with 6 atoms in the primitive cell, and ended within 0.03 Å of the higher symmetry of space group P6_3/mmc.", "The crystal lies 16 meV per atom above another structure of this formula, one from Alexandria in space group Pnma. That structure has a formation energy of −0.626 eV per atom and 18.2 Å³ per atom, and is listed with 12 atoms in its primitive cell. On its own mesh of k-points, that structure's gap is zero in r²SCAN.", "The magnetic order is undecided, since the lowest states are too close to rank with confidence. DFT often gives a metal weak moments that the real one lacks, so this one's may not be real.", "Spin–orbit coupling's change in the states at the Fermi level is so large that it may come from a sharp peak in the density of states, and is then unreliable.", "Spin–orbit coupling takes its largest spin moment from 0.37 to 0.23 μB."]}, "run_times": {"relaxation_and_ground_state": ["Our DFT code, r²SCAN single point, 10 runs: from 9 s (6 atoms, 405 k-points, light settings) to 42 s (12 atoms, 243 k-points, spin-polarised, light settings) on 4 vCPUs (AMD EPYC), summing to 3.4 min.", "Our DFT code, r²SCAN single point, 6 runs (12 atoms, spin-polarised, light settings): from 16 s (250 k-points) to 36 s (300 k-points) on 16 vCPUs (AMD EPYC), summing to 2.5 min.", "Our DFT code, r²SCAN relaxation, 7 runs: from 6 s (6 atoms, 405 k-points, spin-polarised, 2 steps) to 63 s (12 atoms, 504 k-points, spin-polarised, 5 steps) on 16 vCPUs (AMD EPYC), summing to 2.8 min.", "Our DFT code, r²SCAN relaxation, 2 runs (6 atoms): 25 s (196 k-points, spin-polarised, 5 steps) and 26 s (405 k-points, 6 steps) on 4 vCPUs (AMD EPYC).", "Our DFT code, r²SCAN single point, 4 runs (6 atoms, spin-polarised): from 40 s (144 k-points) to 66 s (600 k-points, light settings) on 4 vCPUs (AMD EPYC), summing to 3.6 min.", "Our DFT code, r²SCAN single point with band energies (12 atoms, 504 k-points, bands at 198 k-points, spin-polarised): 71 s on 16 vCPUs (AMD EPYC).", "Our DFT code, r²SCAN single point with density of states (12 atoms, 108 k-points, 864-point k-mesh for the density of states, spin-polarised): 27 s on 16 vCPUs (AMD EPYC).", "Our DFT code, r²SCAN+SOC single point with density of states (12 atoms, 108 k-points, 864-point k-mesh for the density of states): 1.8 min on 16 vCPUs (AMD EPYC).", "Together these used 2.8 vCPU-hours."]}}